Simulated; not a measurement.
{"formula": "C26H24Cl2FeN8O10S2", "space_group": "P-1", "property": "Bader charges", "method": {"name": "r²SCAN+rVV10, with Bader's analysis of the density", "program": "our DFT code", "known_error": "In our tests on over 100 crystals, our DFT code's and VASP's mean charges of an element differed by 0.01 e in the median, and by about 0.3 e at most, in perchlorates, where our DFT code's match a calculation with all the electrons."}, "notes": ["Sites are numbered by element in the order of the structure's list, and are given only where an element's atoms differ by 0.05 e or more.", "A Bader charge is not an oxidation state: in a salt it's usually smaller, and in an alloy it also counts how the atoms share the space.", "Our own script averages the atoms' charges, and gives any maximum of the density on a bond between two like atoms of a non-metal or metalloid to those atoms."], "caution": "The crystal's structure or ground state is in some doubt; see the notes after the results.", "values": {"mean_charges_e": {"Fe": 1.33, "C": 0.26, "O": -1.07, "N": -1.01, "H": 0.14, "S": 0.42, "Cl": 3.29}, "charges_of_unlike_sites_e": {"C1": -0.03, "C2": 0.58, "C3": 0.48, "C4": 0.58, "C5": -0.01, "C6": -0.02, "C7": 0.35, "C8": 0.5, "C9": 0.52, "C10": 0.43, "C11": 0.0, "C12": 0.01, "C13": 0.0, "O1": -1.16, "O2": -1.03, "O3": -1.06, "O4": -1.06, "O5": -1.05, "N1": -0.73, "N2": -0.76, "N3": -1.28, "N4": -1.28, "H1": 0.08, "H2": 0.11, "H3": 0.06, "H4": 0.14, "H5": 0.64, "H6": 0.13, "H7": 0.06, "H8": 0.05, "H9": 0.04, "H10": 0.11, "H11": 0.11, "H12": 0.12}, "mean_basin_volumes_Å3": {"Fe": 8.4, "C": 9.9, "O": 16.1, "N": 13.1, "H": 5.8, "S": 24.8, "Cl": 5.4}}, "structure": {"cell": {"a": 8.706, "b": 9.301, "c": 9.482, "alpha": 88.39, "beta": 89.47, "gamma": 73.29}, "sites": [["Fe", "1a", 0, 0, 0], ["C", "2i", 0.025, 0.7434, 0.5419], ["C", "2i", 0.028, 0.4697, 0.2794], ["C", "2i", 0.0654, 0.5777, 0.1808], ["C", "2i", 0.1169, 0.2358, 0.3821], ["C", "2i", 0.1181, 0.4982, 0.6493], ["C", "2i", 0.1446, 0.608, 0.5582], ["C", "2i", 0.1743, 0.6996, 0.0009], ["C", "2i", 0.2167, 0.9732, 0.745], ["C", "2i", 0.244, 0.7615, 0.8853], ["C", "2i", 0.3037, 0.0742, 0.0672], ["C", "2i", 0.3437, 0.8969, 0.6606], ["C", "2i", 0.3739, 0.6795, 0.8079], ["C", "2i", 0.4257, 0.7485, 0.693], ["O", "2i", 0.1664, 0.0357, 0.1236], ["O", "2i", 0.2817, 0.8173, 0.3131], ["O", "2i", 0.4528, 0.1767, 0.6402], ["O", "2i", 0.482, 0.5931, 0.3717], ["O", "2i", 0.4913, 0.7152, 0.1501], ["N", "2i", 0.0124, 0.28, 0.8316], ["N", "2i", 0.0507, 0.7909, 0.0668], ["N", "2i", 0.1439, 0.3393, 0.2935], ["N", "2i", 0.1663, 0.9087, 0.8576], ["H", "2i", 0.0425, 0.8311, 0.4715], ["H", "2i", 0.207, 0.3905, 0.6653], ["H", "2i", 0.213, 0.1314, 0.3925], ["H", "2i", 0.1555, 0.0907, 0.7254], ["H", "2i", 0.2062, 0.9529, 0.1934], ["H", "2i", 0.257, 0.5883, 0.5015], ["H", "2i", 0.2619, 0.1655, 0.9899], ["H", "2i", 0.3644, 0.1117, 0.1529], ["H", "2i", 0.3853, -0.0226, 0.0174], ["H", "2i", 0.3788, 0.9551, 0.5714], ["H", "2i", 0.4303, 0.5627, 0.8356], ["H", "2i", 0.4742, 0.313, 0.3703], ["S", "2i", 0.2247, 0.5186, 0.0646], ["Cl", "2i", 0.453, 0.7362, 0.2984]], "relaxed_in": "r²SCAN+rVV10", "starting_structure": "a measured one from the Crystallography Open Database"}, "ground_state": {"method": "r²SCAN+rVV10", "program": "our DFT code", "energy_above_hull_meV_per_atom": 490, "magnetic_order": "none"}, "notes_on_the_results": {"notes": ["The remaining notes are on the crystal's structure and ground state.", "Its volume ends 6% smaller than in the measured structure from which it began. The calculation leaves out thermal and zero-point expansion.", "An atom of Fe has a shortest bond of 1.95 Å, against 2.09 in the starting structure. So it may have ended in a lower spin state than the real crystal's, and then the structure, moments and gap aren't the real one's.", "In our tests on crystals of molecules, so narrow a gap in r²SCAN+rVV10 was typically 40 to 50% narrower than HSE06's."]}, "run_times": {"this_property": ["Our DFT code, r²SCAN+rVV10 single point with Bader charges (73 atoms, 60 k-points): 63 s on 16 vCPUs (Intel Xeon)."]}}